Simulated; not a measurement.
{"subject": "Segregation of Al to the coincidence interface of Ru(0001) with bcc Ta(110)", "series": ["Guests at the coincidence interface of Ru(0001) with bcc Ta(110), in which the guest changes", "Al at the interfaces of Ru (hcp), in which the other material or the faces that meet changes"], "method": "Plane-wave PAW r²SCAN, at a cutoff of 450 eV, with no spin–orbit coupling, zero-point energy or entropy. The periodic cell has 124 sites and one guest for every 0.76 nm² of the interface, 8.1 Å from its images. Its size is fixed, and its second interface, whose atoms are held, is 15.1 Å away across the Ru. The learned potential PET-MAD proposed forms at the interface from 27 starts. r²SCAN relaxed 8 of those forms, mostly the likeliest to be lowest. The perfect crystal, in a cell of 96 sites, was searched likewise. The starts had the guest both on sites and in holes, and an atom that it replaces goes to the perfect crystal. A guest beside a vacancy wasn't tried, and a large one may lie lower there. Nor was it tried on the sites of the Ta or inside that, where it may lie lower. Relaxations ran to 0.015 eV/Å, looser than the program's default, on 5 k-points with a Gaussian smearing of 0.25 eV. Each energy is a single point on 31 k-points, at a smearing of 0.15 eV, with a search for lower electronic states, extrapolated to no smearing. In those the program solves a few k-points and interpolates to the rest, which isn't its default, and the search's trials take a coarser mesh. The other cells' meshes are about as dense. The other methods are such single points on r²SCAN's lowest structures, scaled to their own volume of Ru: PBEsol (360 eV, lengths × 0.9954) and RPBE (360 eV, lengths × 1.0116). Neighbours are an element's atoms up to 1.25 times as far as its nearest. A segregation energy is a form's energy less that of the guest's lowest form in the perfect crystal, so a negative one means that the interface binds it. Whether the guest would dissolve or precipitate isn't tested.", "known_errors": "In our tests on 6 cases at interfaces, twice the area moved the lowest segregation energy by 0.04 eV on average (8% of the mean size, and at most 0.11 eV), and the change in the work of separation by 0.07 eV on average (8% of the mean size, and at most 0.18 eV). Harder searches on other potentials found a form over 0.05 eV lower, in the bulk or at the interface, in none of 20 random cases, and on the faces in 4 of 20. None of those tests had a compound wire or SiO2. ", "lab_check": "Too few measurements could be compared to pass or fail our segregation energies at interfaces. Against the only one, a loosely measured enthalpy at Al's interface with Al₂O₃, r²SCAN bound the guest too weakly, by 57% of the measured size.", "clean_interface": {"method": "r²SCAN", "surface_cells_of_wire_and_partner": [6, 5], "angle_between_their_shortest_lattice_vectors_deg": 19.5, "wire_strain_percent": 0, "partner_principal_strains_percent": [0.2, -1.8], "wire_thickness_A": 15.1, "partner_thickness_A": 9.4, "wire_atoms_in_a_full_layer": 12, "wire_atoms_added_at_the_interface": 0, "wires_outer_layers": [{"atoms": 12, "spacing_from_the_partners_first_layer_A": 2.3}], "pairs_across_the_interface": {"Ru-Ta": {"shortest_A": 2.49, "within_3.79_A": {"pairs_per_nm2": 57.9, "mean_A": 3.06}}}, "work_of_separation_J_m2": 5.22, "work_of_parting_one_layer_within_the_wire_J_m2": 4.83, "found_by": "learned potentials' searches over translations and the number of the wire's atoms, with the lowest forms relaxed in r²SCAN. The orientation and termination were chosen, and the interface was kept sharp."}, "in_the_perfect_crystal": [{"form": "in place of Ru", "r²SCAN": {"site_without_the_guest": {"neighbours": "12 Ru at a mean 2.67 Å", "Voronoi_volume_A3": 13.5}, "guest_to_neighbours_A": {"Ru": [2.67, 2.67, 2.67, 2.67, 2.67, 2.67, 2.72, 2.72, 2.72, 2.72, 2.72, 2.72]}, "guest_Voronoi_volume_A3": 13.8, "largest_move_of_the_host_A": 0.03, "guest_Bader_charge_e": 2.05}}], "at_the_interface": [{"form": "in place of Ru, 3.3 Å from the plane", "such_places_per_nm2": 2.63, "r²SCAN": {"site_without_the_guest": {"neighbours": "12 Ru at a mean 2.67 Å", "Voronoi_volume_A3": 13.5}, "guest_to_neighbours_A": {"Ru": [2.61, 2.62, 2.63, 2.66, 2.67, 2.68, 2.69, 2.69, 2.7, 2.77, 2.77, 2.85]}, "guest_Voronoi_volume_A3": 13.8, "guest_Bader_charge_e": 2.04}}, {"form": "in place of Ru, 1.1 Å from the plane", "such_places_per_nm2": 2.63, "r²SCAN": {"site_without_the_guest": {"neighbours": "9 Ru at a mean 2.69 Å and 3 Ta at a mean 2.88 Å", "Voronoi_volume_A3": 14.4}, "guest_to_neighbours_A": {"Ru": [2.59, 2.64, 2.65, 2.65, 2.69, 2.71, 2.73, 2.83, 2.84], "Ta": [2.8, 2.87, 3.08]}, "guest_Voronoi_volume_A3": 14.7, "largest_move_of_the_host_A": 0.11, "guest_Bader_charge_e": 1.67}}, {"form": "in place of Ru, 1.2 Å from the plane", "such_places_per_nm2": 2.63, "r²SCAN": {"site_without_the_guest": {"neighbours": "9 Ru at a mean 2.69 Å and 3 Ta at a mean 2.88 Å", "Voronoi_volume_A3": 14.2}, "guest_to_neighbours_A": {"Ru": [2.56, 2.57, 2.61, 2.64, 2.67, 2.68, 2.83, 2.84, 2.87], "Ta": [2.73, 3.0, 3.04]}, "guest_Voronoi_volume_A3": 14.5, "guest_Bader_charge_e": 1.68}}, {"form": "in place of Ru, 3.3 Å from the plane", "such_places_per_nm2": 2.63, "r²SCAN": {"site_without_the_guest": {"neighbours": "12 Ru at a mean 2.67 Å", "Voronoi_volume_A3": 13.5}, "guest_to_neighbours_A": {"Ru": [2.64, 2.67, 2.67, 2.67, 2.68, 2.69, 2.7, 2.7, 2.71, 2.73, 2.73, 2.75]}, "guest_Voronoi_volume_A3": 13.8, "largest_move_of_the_host_A": 0.06, "guest_Bader_charge_e": 2.04}}, {"form": "in place of Ru, 1.1 Å from the plane", "such_places_per_nm2": 2.63, "r²SCAN": {"site_without_the_guest": {"neighbours": "9 Ru at a mean 2.68 Å and 3 Ta at a mean 2.88 Å", "Voronoi_volume_A3": 14.3}, "guest_to_neighbours_A": {"Ru": [2.59, 2.62, 2.65, 2.65, 2.68, 2.69, 2.71, 2.83, 2.85], "Ta": [2.78, 2.87, 3.12]}, "guest_Voronoi_volume_A3": 14.6, "largest_move_of_the_host_A": 0.11, "guest_Bader_charge_e": 1.69}}, {"form": "in place of Ru, 1.1 Å from the plane (the roomiest site)", "such_places_per_nm2": 2.63, "r²SCAN": {"site_without_the_guest": {"neighbours": "1 Ta at a mean 2.49 Å and 9 Ru at a mean 2.70 Å", "Voronoi_volume_A3": 14.6}, "guest_to_neighbours_A": {"Ru": [2.52, 2.52, 2.64, 2.67, 2.67, 2.7, 2.73, 2.81, 2.86], "Ta": [2.65]}, "guest_Voronoi_volume_A3": 14.7, "guest_Bader_charge_e": 1.71}}, {"form": "in place of Ru, 3.3 Å from the plane (the tightest site)", "such_places_per_nm2": 2.63, "r²SCAN": {"site_without_the_guest": {"neighbours": "12 Ru at a mean 2.67 Å", "Voronoi_volume_A3": 13.4}, "guest_to_neighbours_A": {"Ru": [2.63, 2.65, 2.65, 2.65, 2.67, 2.68, 2.7, 2.7, 2.71, 2.76, 2.76, 2.77]}, "guest_Voronoi_volume_A3": 13.8, "largest_move_of_the_host_A": 0.16, "guest_Bader_charge_e": 2.03}}], "cohesion": {"method": "The cell is parted between its two materials by 13 Å of vacuum, with a dipole correction, and relaxed. The change in the work of separation is the guest's energy on the faces less that in its lowest form at the interface (Rice and Wang's measure), so a positive one strengthens it and a negative one embrittles it. This is ideal brittle parting, with no plasticity, and it matters only as far as the guest gathers there. r²SCAN relaxed 3 of the potential's forms on the faces. The two materials stay joined at the cell's second interface.", "lab_check": "This sort missed its lab check, of the sign of a guest's effect on adhesion. With the guest in the lowest form that counted on either face, r²SCAN (in some cases r²SCAN+rVV10) had the right sign in 12 of 13 cases where it lowers a measured adhesion, and in 6 of 11 where it raises one (3 of 11 before we found values on oxides' faces unsound, and stopped counting them). With the guest kept on the wire's face those were 9 of 13 and 9 of 11. Most of the measurements are loose, and a bare face can be far more reactive than a real one.", "doubts": ["Some of these results are doubtful; see the notes after them."], "with_the_guest_on_the_face_of_the_wire": {"form": "in place of Ru, 0.1 Å beyond the outermost plane of the face of Ru", "r²SCAN": {"site_without_the_guest": {"neighbours": "9 Ru at a mean 2.66 Å"}, "guest_to_neighbours_A": {"Ru": [2.71, 2.72, 2.72, 2.73, 2.73, 2.74, 2.74, 2.76, 2.76]}, "largest_move_of_the_host_A": 0.06, "guest_Bader_charge_e": 1.46, "change_in_work_function_eV": -0.05, "segregation_energy_eV": -1.05}, "change_in_work_of_separation_eV_per_guest": {"r²SCAN": -0.76, "PBEsol": -0.85, "RPBE": -0.65}}, "with_the_guest_on_the_face_of_the_other_material": {"form": "added, 1.9 Å beyond the outermost plane of the face of Ta", "r²SCAN": {"guest_to_neighbours_A": {"Ta": [2.62, 2.62, 2.93, 2.94]}, "largest_move_of_the_host_A": 0.14, "guest_Bader_charge_e": 0.13, "change_in_work_function_eV": -0.34}}, "notes_on_the_results": {"doubts": ["The clean Ru parts more easily within itself, so this isn't where the joint would break, and its own atoms may also gain by staying on the other face."]}}, "structure": {"about": "The lowest form at the interface, relaxed in r²SCAN, in Å, from the guest outwards. The interface is normal to z.", "cell": [[-4.056, 7.026, 0.0], [-6.76, -7.026, 0.0], [-0.544, -0.341, 24.447]], "atoms": "Al 0.00 0.00 0.00; Ru -1.31 -0.70 2.15; Ru -0.08 1.48 2.16; Ru 1.30 -0.77 -2.16; Ru 2.66 0.04 0.00; Ru -0.07 1.58 -2.15; Ru -1.41 -0.75 -2.15; Ru 1.30 -2.35 0.02; Ru 1.28 2.37 -0.01; Ru -1.41 -2.30 0.01; Ru -1.44 2.36 -0.01; Ru -2.77 0.04 -0.01; Ru 1.51 -0.87 2.25; Ru 2.59 1.66 2.11; Ru 2.63 1.59 -2.11; Ru -0.06 -3.08 -2.10; Ru -0.10 -3.06 2.15; Ru -2.77 1.59 -2.12; Ru -2.84 1.66 2.12; Ru -0.06 0.02 -4.24; Ta 0.61 -0.28 4.46; Ru -3.96 -0.84 2.15; Ru 4.00 -0.75 -2.11; Ru -1.37 3.83 2.14; Ru 1.29 3.93 -2.11; Ru 3.99 2.37 -0.01; Ru -0.09 -4.65 -0.01; Ru 4.08 -0.69 2.12; Ru -2.76 -3.10 -2.11; Ru -1.41 3.93 -2.11; Ru -4.11 -0.77 -2.12; Ru 1.26 3.97 2.15; Ru -2.73 -3.18 2.15; Ru -0.07 4.72 0.00; Ru 2.65 0.02 -4.27; Ru 1.29 -2.33 -4.27; Ru 1.29 2.37 -4.27; Ru -1.42 -2.32 -4.27; Ta -2.20 1.03 4.45; Ta -1.76 -1.76 4.41; Ru -1.42 2.37 -4.27; Ru -2.77 0.02 -4.27; Ta 0.22 2.52 4.43; Ru 2.65 4.68 0.00; Ru 5.39 0.01 -0.02; Ta 1.27 -3.14 4.42; Ta 3.21 1.03 4.44; Ta 3.65 -1.76 4.42; Ru -1.42 -5.45 -2.12; Ru -1.45 -5.50 2.13; Ru 3.99 2.36 -4.26; Ru -0.06 -4.66 -4.25; Ru -0.06 4.71 -4.25; Ta -1.12 -4.51 4.44; Ta 2.62 3.89 4.42; Ta -4.78 -0.29 4.44; Ru 1.29 -0.76 -6.40; Ru -0.06 1.58 -6.40; Ru -1.41 -0.76 -6.40; Ru 5.35 0.02 -4.26; Ta -0.77 0.39 6.80; Ru 2.64 4.70 -4.25; Ru 2.65 1.58 -6.39; Ru -0.07 -3.10 -6.39; Ru -2.76 1.58 -6.39; Ta -0.21 -2.43 6.79; Ta 1.69 1.78 6.80; Ta 2.20 -1.02 6.82; Ru 4.00 -0.77 -6.41; Ta -3.22 -1.02 6.81; Ru 1.28 3.93 -6.41; Ta -1.31 3.21 6.80; Ru -2.78 -3.09 -6.40; Ru -1.42 3.93 -6.41; Ru -4.12 -0.76 -6.41; Ta -3.72 1.78 6.81; Ta 4.63 0.39 6.79; Ta -2.66 -3.82 6.79; Ta 1.14 4.59 6.79; Ru -0.07 0.03 -8.50; Ru -1.41 -5.44 -6.40; Ru 1.31 2.35 -8.49; Ru 1.26 -2.31 -8.51; Ru 2.65 0.00 -8.51; Ru -1.41 2.37 -8.51; Ru -2.76 0.00 -8.51; Ru -1.44 -2.33 -8.52; Ta 0.73 -0.33 9.14; Ta -1.71 -1.71 9.14; Ta 0.19 2.49 9.14; Ta -2.26 1.09 9.14; Ru -0.04 -4.67 -8.49; Ru 4.00 2.37 -8.50; Ta 3.15 1.09 9.13; Ru -0.08 4.69 -8.52; Ta 1.29 -3.13 9.12; Ru 5.34 0.04 -8.51; Ru 2.61 4.72 -8.51; Ta 2.64 3.89 9.12; Ta -1.16 -4.53 9.14; Ta -4.68 -0.33 9.14; Ta -0.36 5.31 9.14; Ru 1.25 -0.71 -10.65; Ru -0.03 1.67 -10.64; Ru -1.38 -0.82 -10.67; Ru -2.67 1.51 -10.62; Ru 2.73 1.51 -10.62; Ru -0.12 -3.15 -10.65; Ru 2.53 -3.05 -10.68; Ru 1.23 3.88 -10.65; Ru 4.03 -0.82 -10.67; Ru -4.16 -0.71 -10.65; Ru -2.88 -3.05 -10.68; Ta -0.79 0.33 11.50; Ta 1.60 1.84 11.50; Ta -0.16 -2.41 11.51; Ta 2.20 -1.00 11.52; Ta -1.21 3.16 11.47; Ta -3.21 -1.00 11.52; Ru -1.38 -5.36 -10.64; Ta -2.56 -3.87 11.47; Ta 4.62 0.33 11.50; Ta 1.19 4.61 11.51; Ta 0.25 -5.19 11.50"}, "run_times": ["relaxations with the learned potential PET-MAD, which propose the guest's sites, 3 runs (96 to 124 atoms): 96 to 134 s each on 16 vCPUs (AMD EPYC, Intel Xeon).", "r²SCAN relaxation, 13 runs (96 to 124 atoms): 79 to 2,098 s each on 8 vCPUs (AMD EPYC, Intel Xeon).", "r²SCAN single point, with a search for lower electronic states, in the DFT code, 2 runs (96 atoms): 659 to 691 s each on 8 vCPUs (AMD EPYC).", "PBEsol stresses of the perfect crystal, for its lattice, in the DFT code (2 atoms): 13 s on 16 vCPUs (AMD EPYC).", "PBEsol single point, with a search for lower electronic states, in the DFT code, 2 runs (96 atoms): 295 to 441 s each on 8 vCPUs (AMD EPYC).", "RPBE stresses of the perfect crystal, for its lattice, in the DFT code (2 atoms): 13 s on 16 vCPUs (AMD EPYC).", "RPBE single point, with a search for lower electronic states, in the DFT code, 2 runs (96 atoms): 255 to 530 s each on 8 vCPUs (AMD EPYC).", "r²SCAN single point, with a search for lower electronic states, in the DFT code, 8 runs (124 atoms): 995 to 3,231 s each on 16 vCPUs (AMD EPYC, Intel Xeon).", "PBEsol single point, with a search for lower electronic states, in the DFT code, 4 runs (124 to 125 atoms): 30 to 40 s each on one H100.", "PBEsol single point, with a search for lower electronic states, in the DFT code, 2 runs (124 atoms): 380 to 1,475 s each on 16 vCPUs (AMD EPYC, Intel Xeon).", "RPBE single point, with a search for lower electronic states, in the DFT code, 4 runs (124 to 125 atoms): 23 to 42 s each on one H100.", "RPBE single point, with a search for lower electronic states, in the DFT code, 2 runs (124 atoms): 409 to 787 s each on 16 vCPUs (AMD EPYC, Intel Xeon).", "r²SCAN relaxation, in which at least one calculation stopped for want of memory, 5 runs: 376 to 831 s each on 8 vCPUs (AMD EPYC, Intel Xeon).", "r²SCAN relaxation (124 atoms): 16 s on one H200.", "r²SCAN relaxation, 4 runs (124 to 125 atoms): 19 to 24 s each on one H100.", "r²SCAN single point, with a search for lower electronic states, in the DFT code (124 atoms): 65 s on one H200.", "r²SCAN single point, with a search for lower electronic states, in the DFT code, 3 runs (124 to 125 atoms): 73 to 99 s each on one H100."]}